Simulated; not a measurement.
{"property": "capture of carriers at a defect's level", "host": "Hf₀.₅Zr₀.₅O₂ in hafnia's polar orthorhombic form, with Hf and Zr in alternate (001) planes", "formula": "HfZrO4", "space_group": "Pc", "defect": "Sc on a site of Hf next to Ti on a site of Hf", "symbol": "Sc_Hf–Ti_Hf", "level": "(+2/+1)", "method": "Every value is calculated by DFT, and not measured, in our plane-wave PAW DFT code. Each is under its method's name: the screened hybrid HSE06; DD-r²SCAN, which is r²SCAN with a share of 1/ε∞ = 0.205 of unscreened exact exchange; the middle-range hybrid HISS; or plain r²SCAN, whose gap is too narrow. The cell has 144 sites, on r²SCAN's lattice, with one mean-value k-point and smooth cutoffs centred on 510 eV (HSE06 and HISS) and 540 eV (DD-r²SCAN and r²SCAN). Each charge's start came from a search of many sites, shapes and spins in r²SCAN and HSE06, on an earlier build. HSE06 relaxed those starts. To find two states that a downhill path joins, one charge's structure is then given the other charge and relaxed. Each method relaxed both states at those spins, and followed each along the line through the minima, with closed shells kept unpolarised. Lower electronic states were searched for at both minima's structures, and not at the other points. The points take a looser SCF tolerance than the default, which moved a test's energy by under 0.2 meV. Where the carrier leaves its orbital on the defect, the difference of the two curves is extended as a straight line. Levels have Kumagai and Oba's correction (Phys. Rev. B 89, 195205), and count from that method's own band edges. The ions beyond the cell are added, as a second vibration that a point charge displaces, to the relaxation energies, Huang–Rhys factors, light, barriers and cross-sections. Cross-sections follow Alkauskas, Yan and Van de Walle (Phys. Rev. B 90, 075202), on each method's anharmonic curves. All take HSE06's electron–phonon coupling with the bands within 26 meV of the edge, uncorrected for the cell's charge, and a point charge's Sommerfeld factor at HSE06's harmonic mean mass. That analysis is by our own code. There is no spin–orbit coupling, dispersion term, vibrational entropy or narrowing of the gap by vibrations.", "lab_check": {"result": "This kind missed most of the marks that were set before it was compared with measurements. Only its levels passed. The figures are HSE06's, mostly for Si, Ge and GaN, and no gate oxide or silicon nitride was checked.", "levels": "Passed in HSE06 and DD-r²SCAN, and missed in the other two. 55 of 57 were found, and missed by 0.13 eV on average (10% of the gap), and by up to 0.67. DD-r²SCAN's missed by 0.13, HISS's by 0.18 and r²SCAN's by 0.28. Differences within a host missed by 0.14 eV, which is 90% of their mean size, though those over 0.2 eV had the right sign in 93% of pairs. The only three in oxides (Ga₂O₃ and ZnO) were all about 0.4 eV too shallow (34 to 71% of their depth). HSE06's gaps of GaN and AlN are 8% too narrow, and the other hybrids' 5 to 16% too wide. Oxides' gaps may be further off.", "relaxation_energies": "Missed. 20 were too large by 0.17 eV on average (53% of the measured mean), as an offset and not a factor, and the other hybrids' were larger still. In GaN about 0.07 eV of that comes from how the measured ones are defined. Changes within a host were good to 28%, and those over 0.1 eV had the right sign in 96% of pairs. Ten phonon energies were 37% too low, largely as they leave out the ions beyond the cell.", "light": "Missed. All 16 energies were too low, by 0.45 eV on average (17%; DD-r²SCAN's missed by 12% and HISS's by 11%) and by up to 1.3 in ZnO, though changes over 0.2 eV within a host all had the right sign. Ten widths in GaN were within 11% on average, but their order was unreliable.", "cross_sections": "Missed badly. 30 of 44 got a value. The 16 that release under three times their relaxation energy were off by a median factor of 10, and by up to 10⁵. The other 14 were off by a median factor of about 6,000, and by up to 10¹⁰ or more, nearly all too low, as were all 7 at attractive centres.", "barriers": "Missed. The cross-sections' own had a value for only 11, which missed by 0.02 eV on average, or as much as their size. Of the 16 classical barriers on the curves, 8 were under 0.1 eV, and the rest were 0.12 to 2.3 eV. So a high barrier or a small cross-section here doesn't show that the real capture is slow."}, "known_error": "A random sample, of 69 levels of 25 defects, was repeated in HSE06 in a cell about twice as large, at one k-point. In gaps over 2 eV the levels moved by 0.3% of the gap on average, the relaxation energies by 1.5% of their mean and the barriers by 5% of theirs. In narrower gaps those were 1.3%, 7% and 27%, the last mostly in a few cases. Cross-sections typically moved under twofold, but at worst by over 10⁵ (in Ge). By the later, fuller set of those repeats, about one in nine distances between the minima, and one in seven Huang–Rhys factors, moved by 10% or more. Searching 26 crossings in all coordinates changed their barriers by about 20% of their mean, and lowered 5 by over 0.1 eV. In a small cell, VASP's HSE06 repeated 172 sums of the two relaxation energies to 0.3% of their mean in the wider gaps, and to 0.5% in the narrower. In one more it ended in another electronic state, and was 55% higher. A barrier that rests on an extended curve is rough. Searching 61 defects again, with three times the random moves, found a lower state at 7 of their 183 stable charges (4%).", "definitions": "Q is the mass-weighted distance along the straight line from the higher charge's minimum (x = 0) to the lower's (x = 1). A charge's relaxation energy is its energy at the other's structure above its own minimum. Its phonon energy is from the cell's curvature along Q about that minimum, and its Huang–Rhys factor counts the phonons in its relaxation. A barrier on the curves is the least classical energy at which the two states meet, with the carrier at its band's edge. Tunnelling or a crossing off the line can make a real activation energy far lower, and a repulsive centre's field adds to it. Marcus's is (released − λ)²/4λ, for the mean relaxation energy λ, where the two are within twofold. A capture is inverted if it releases more than the final charge's relaxation energy. Light's energies are vertical ones, between the level and that band's edge. They're given where they lie in the gap and both charges keep the carrier on the defect, and don't show that it glows. A width is at half height, for a Gaussian. It takes one vibration along the line for all those in the cell, and so is narrower than they would give wherever soft and stiff ones both take part. A cross-section is for direct capture by many phonons alone, into one final structure, and is the coefficient over √(3kT/m), with the density-of-states mass. It leaves out capture through excited or hydrogen-like states, other vibrations, Auger capture and light, so a real one can be far larger. The carrier is taken to be in its band, though many oxides trap holes by themselves. A host's atom between the sites, with an empty site beside it, has sometimes just swung aside by about 1 Å, with its bonds whole. A small v is a vacancy.", "notes_with_values_in_HSE06_unless_they_name_another_method": ["In this host HSE06 traps a hole with no defect, about 0.35 eV from its band's edge. So a defect binds one only by as much as its level is deeper than that.", "Some of these results are doubtful; see the notes after them."], "band_gap_eV": {"HSE06": 5.62, "DD-r²SCAN": 6.33, "HISS": 6.49, "r²SCAN": 4.47}, "level_above_valence_band_eV": {"HSE06": 0.53, "DD-r²SCAN": 0.99, "HISS": 1.12, "r²SCAN": -0.1}, "distance_between_the_minima_u½Å": {"HSE06": 2.79, "DD-r²SCAN": 2.84, "HISS": 2.94, "r²SCAN": 2.17}, "longest_move_of_an_atom_Å": {"HSE06": 0.16, "DD-r²SCAN": 0.17, "HISS": 0.18, "r²SCAN": 0.12}, "part_of_each_relaxation_energy_from_ions_beyond_the_cell_eV": 0.29, "states": [{"charge": 2, "net_spin_μB": 3, "structure_in_HSE06": "One Ti lies on a 7-fold site of Hf, with 7 O at 1.90 to 2.22 Å. One Sc lies on a 7-fold site of Hf, with 7 O at 2.11 to 2.37 Å. Those two atoms are 3.37 Å apart.", "relaxation_is_a_rough_one_from_an_extended_curve_in": "HSE06, DD-r²SCAN and r²SCAN", "relaxation_energy_eV": {"HSE06": 1.06, "DD-r²SCAN": 1.21, "HISS": 1.38, "r²SCAN": 0.55}, "phonon_energy_meV": {"HSE06": 31, "DD-r²SCAN": 32, "HISS": 33, "r²SCAN": 26}, "Huang_Rhys_factor": {"HSE06": 29.0, "DD-r²SCAN": 33.0, "HISS": 37.0, "r²SCAN": 13.0}}, {"charge": 1, "net_spin_μB": 2, "structure_in_HSE06": "One Ti lies on a 7-fold site of Hf, with 7 O at 1.88 to 2.22 Å. One Sc lies on a 7-fold site of Hf, with 7 O at 2.05 to 2.42 Å. Those two atoms are 3.43 Å apart.", "relaxation_energy_eV": {"HSE06": 1.29, "DD-r²SCAN": 1.35, "HISS": 1.45, "r²SCAN": 0.73}, "phonon_energy_meV": {"HSE06": 34, "DD-r²SCAN": 35, "HISS": 35, "r²SCAN": 35}, "Huang_Rhys_factor": {"HSE06": 33.0, "DD-r²SCAN": 34.0, "HISS": 36.0, "r²SCAN": 16.0}}], "electron_capture": {"reaction": "Sc_Hf–Ti_Hf(+2) + e⁻ → Sc_Hf–Ti_Hf(+1)", "centre": "attractive", "energy_released_eV": {"HSE06": 5.09, "DD-r²SCAN": 5.34, "HISS": 5.37, "r²SCAN": 4.57}, "barrier_rests_on_an_extended_curve_in": "HSE06, DD-r²SCAN, HISS and r²SCAN", "barrier_on_the_curves_eV": {"HSE06": "over 2.5", "DD-r²SCAN": "over 2.5", "HISS": "over 2.5", "r²SCAN": "over 2.5"}, "Marcus's_barrier_eV": {"HSE06": "over 2.5", "DD-r²SCAN": "over 2.5", "HISS": "over 2.5", "r²SCAN": "over 2.5"}, "emitted_light_eV": {"HSE06": 3.79, "DD-r²SCAN": 3.99, "HISS": 3.92, "r²SCAN": 3.84}, "its_width_at_0_K_eV": {"HSE06": 0.56, "DD-r²SCAN": 0.57, "HISS": 0.58, "r²SCAN": 0.4}, "doubts_on_the_cross_section": "In HSE06 the capture releases over three times its relaxation energy, where one vibration gives far too little, and other routes usually take over. An attractive centre often captures much faster through its hydrogen-like states.", "direct_multiphonon_cross_section_at_300_K_cm²": {"HSE06": "under 1e-24", "DD-r²SCAN": "under 1e-24", "HISS": "under 1e-24", "r²SCAN": "under 1e-24"}, "in_HSE06": {"coupling_eV_per_u½Å": 0.01, "coupling_taken_at": "Sc_Hf–Ti_Hf(+2)", "Sommerfeld_factor_at_300_K": 18.0}}, "hole_capture": {"reaction": "Sc_Hf–Ti_Hf(+1) + h⁺ → Sc_Hf–Ti_Hf(+2)", "centre": "repulsive", "energy_released_eV": {"HSE06": 0.53, "DD-r²SCAN": 0.99, "HISS": 1.12, "r²SCAN": -0.1}, "barrier_rests_on_an_extended_curve_in": "HSE06, DD-r²SCAN and r²SCAN", "barrier_on_the_curves_eV": {"HSE06": 0.08, "DD-r²SCAN": 0.01, "HISS": 0.01}, "Marcus's_barrier_eV": {"HSE06": 0.09, "DD-r²SCAN": 0.02, "HISS": 0.01, "r²SCAN": 0.22}, "absorbed_light_that_frees_the_carrier_eV": {"HSE06": 1.83, "DD-r²SCAN": 2.34, "HISS": 2.57, "r²SCAN": 0.63}, "direct_multiphonon_cross_section_at_300_K_cm²": {"HSE06": 4.9e-17, "DD-r²SCAN": 5.9e-16, "HISS": 5.5e-16, "r²SCAN": 1.1e-19}, "its_range_among_the_hybrids_in_decades": 1.1, "in_HSE06": {"coupling_eV_per_u½Å": 0.047, "coupling_taken_at": "Sc_Hf–Ti_Hf(+2)", "Sommerfeld_factor_at_300_K": 0.016, "coefficient_at_300_K_cm³_per_s": 3.6e-10, "cross_section_cm²": {"150 K": 6.4e-18, "450 K": 1.3e-16}, "its_activation_energy_near_300_K_eV": 0.07}}, "agreement_between_methods": {"the_level_lies": {"in the gap's lower half": "HSE06, DD-r²SCAN and HISS", "outside the gap": "r²SCAN"}, "the_lower_barrier_on_the_curves_is": {"the hole's": "HSE06, DD-r²SCAN, HISS and r²SCAN"}, "the_electron's_capture_is": {"inverted": "HSE06, DD-r²SCAN, HISS and r²SCAN"}, "the_hole's_capture_is": {"not inverted": "HSE06, DD-r²SCAN, HISS and r²SCAN"}, "range_of_λ_among_the_hybrids_as_percent_of_its_mean": 18}, "atoms_in_HSE06": {"orbital_that_takes_the_carrier": "By Löwdin's projections at x = 0.5 and one k-point, which can make like atoms differ, it has 63% on O11 (mostly p), 10% on O13 (mostly p) and 6% on O10 (mostly p), and 4% on the half of the atoms that is furthest from the defect.", "bonds_and_near_distances_that_change_most_Å_from_+2_to_+1": ["Zr1–O11 2.274 → 2.094", "Hf2–O11 2.254 → 2.108", "Zr1–O15 2.207 → 2.330", "O8–Sc1 2.139 → 2.256", "O11–Sc1 2.153 → 2.054", "Hf1–O13 2.223 → 2.130"], "columns": "atom | place at x = 0, in Å from the defect's middle | move to x = 1, in Å | moments at x = 0 and 1, in μB | Bader charges likewise", "nearest_atoms": ["Ti1 | -1.34 1.01 -0.07 | -0.02 0.01 0.00 | -0.03 -0.03 | 2.43 2.43", "Sc1 | 1.34 -1.01 0.07 | -0.06 -0.14 -0.04 | 0.00 0.00 | 2.19 2.19", "O1 | -0.37 -0.08 -1.28 | -0.04 0.03 -0.01 | 0.01 0.00 | -1.30 -1.30", "O2 | -2.02 2.68 -0.76 | 0.00 0.02 0.01 | 0.51 0.48 | -0.99 -1.02", "O3 | -2.64 0.29 1.20 | -0.02 0.01 0.01 | 0.03 0.03 | -1.32 -1.32", "O4 | 0.18 2.27 -0.64 | -0.01 0.01 0.00 | 0.46 0.48 | -1.07 -1.06", "O5 | -0.12 -0.05 1.23 | -0.02 -0.02 -0.02 | 0.00 0.00 | -1.34 -1.34", "O6 | 2.31 0.31 -1.27 | -0.03 -0.04 0.00 | 0.01 0.01 | -1.38 -1.39", "O7 | 1.80 -2.12 1.84 | 0.00 -0.01 0.01 | 0.01 0.00 | -1.35 -1.36", "O8 | 2.55 0.26 1.29 | -0.01 -0.02 -0.01 | 0.00 0.00 | -1.38 -1.38", "O9 | -2.93 0.21 -1.27 | -0.03 0.02 0.01 | 0.01 0.01 | -1.35 -1.35", "O10 | 2.96 -2.15 -0.77 | 0.05 -0.01 -0.01 | 0.04 0.00 | -1.35 -1.37", "O11 | 0.34 -2.72 -0.77 | 0.00 -0.07 -0.01 | 0.77 0.00 | -0.86 -1.37", "O12 | -0.88 2.25 1.72 | 0.00 -0.01 0.00 | 0.80 0.79 | -0.81 -0.82", "O13 | -2.17 -2.16 -0.75 | -0.11 0.02 0.01 | 0.09 0.00 | -1.33 -1.38", "Hf1 | -3.98 -1.11 -0.01 | -0.02 -0.01 -0.01 | 0.01 0.00 | 2.78 2.78", "Zr1 | 0.96 -3.85 -2.65 | -0.03 0.06 0.12 | 0.00 0.00 | 2.74 2.75", "Hf2 | -1.42 -3.88 0.03 | 0.08 0.08 -0.04 | 0.00 0.00 | 2.78 2.78", "O14 | 5.63 -2.81 -0.74 | 0.02 -0.01 0.00 | 0.00 0.00 | -1.38 -1.38", "O15 | 2.53 -4.82 -3.85 | 0.02 -0.01 0.01 | 0.00 0.00 | -1.39 -1.39"]}, "curves_in_HSE06": {"columns": "x | Q in u½Å | the cell's energy in eV above its own minimum, of Sc_Hf–Ti_Hf(+2) | of Sc_Hf–Ti_Hf(+1). Brackets mark a point that the curve leaves out, as one charge's electrons are changing their state there or before it, and a dash one that wasn't obtained.", "points": ["-1.70 | -4.75 | 2.602 | –", "-1.25 | -3.49 | 1.401 | –", "-0.82 | -2.29 | 0.601 | –", "-0.40 | -1.13 | 0.145 | (1.102)", "0.00 | 0.00 | 0.000 | 1.008", "0.25 | 0.70 | 0.054 | 0.579", "0.50 | 1.39 | 0.211 | 0.263", "0.75 | 2.09 | 0.449 | 0.067", "1.00 | 2.79 | (0.688) | 0.000", "1.36 | 3.80 | (0.875) | 0.151", "1.72 | 4.79 | – | 0.615", "2.07 | 5.77 | – | 1.418", "2.42 | 6.75 | – | 2.621"]}, "host_crystal": {"primitive_cell_Å": ["0.0000 5.0511 0.0000", "-0.0077 0.0000 5.0781", "5.2654 0.0000 -0.0080"], "supercell_matrix": [[-2, 1, -1], [1, -2, -1], [-1, -2, 1]], "nearest_image_Å": 12.5, "means_over_directions_in_r²SCAN": {"optical_permittivity": 4.88, "static_permittivity": 23.6, "mean_longitudinal_optical_phonon_meV": 83}, "masses_of_one_band_and_valley_in_HSE06": {"electron": {"density_of_states": 1.8, "harmonic_mean": 1.8}, "hole": {"density_of_states": 2.5, "harmonic_mean": 1.7}}}, "notes_on_the_results": {"notes_with_values_in_HSE06_unless_they_name_another_method": ["The search for starts, in HSE06 or r²SCAN, met a state well under its own lowest Sc_Hf–Ti_Hf(+2), at this charge or another, in which the host had rearranged further or another defect had formed. That state wasn't taken as a start.", "In the search for starts Sc_Hf–Ti_Hf(+2) had another spin within 0.1 eV, so its spin is undecided.", "This Sc_Hf–Ti_Hf(+1) lies 0.09 eV above the lowest that was found at that charge, and so is metastable. The level between the two charges' lowest states is at 0.44 eV from the valence band's edge.", "The search for starts, in HSE06 or r²SCAN, met a state well under its own lowest Sc_Hf–Ti_Hf(+1), at this charge or another, in which the host had rearranged further or another defect had formed. That state wasn't taken as a start.", "In r²SCAN the level lies outside the gap, so one of the two charges would give up its carrier to a band.", "With no defect, this host traps two holes in HSE06 as an O–O bond, and this level is little deeper than that, if at all. "]}, "run_times": ["HSE06 relaxation and search for lower electronic states in our DFT code, 4 runs (144 atoms): 45 to 72 s each on one H100.", "HSE06 in our DFT code: both charges' relaxations, the points of both curves, and the searches for lower electronic states (144 atoms): 264 s on one H100.", "HSE06 relaxation of the perfect supercell, and band edges in the primitive cell, in our DFT code (144 atoms): 24 s on one H200.", "HSE06 electron–phonon couplings with the band edges in our DFT code (144 atoms): 199 s on one H100.", "DD-r²SCAN in our DFT code: both charges' relaxations, the points of both curves, and the searches for lower electronic states (144 atoms): 401 s on one H100.", "DD-r²SCAN relaxation of the perfect supercell, and band edges in the primitive cell, in our DFT code (144 atoms): 24 s on one H200.", "HISS in our DFT code: both charges' relaxations, the points of both curves, and the searches for lower electronic states (144 atoms): 394 s on one H100.", "HISS relaxation of the perfect supercell, and band edges in the primitive cell, in our DFT code (144 atoms): 34 s on one H200.", "r²SCAN in our DFT code: both charges' relaxations, the points of both curves, and the searches for lower electronic states (144 atoms): 1,900 s on 32 vCPUs (AMD EPYC 9755).", "r²SCAN relaxation of the perfect supercell, and band edges in the primitive cell, in our DFT code (144 atoms): 17 s on 32 vCPUs (AMD EPYC)."]}